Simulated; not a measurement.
{"title": "On bare MgO(100), NbF₅ converts the oxide: one Mg atom leaves with F ligands, and the rest of the reagent stays", "sort": "conversion", "process": "A model of a step in thermal atomic layer etching. Materials and reagents are varied systematically, so this pair needn't be a known or workable etch.", "surface": "bare MgO(100). The reacting atom is one of the top Mg atoms, chosen for its low coordination. It starts with 5 O as neighbours.", "notation": "Each energy is that of its equation's right side less the left, so it's negative where energy is released. What isn't in square brackets is a gas.", "series": [{"series": "On oxides, NbF₅ converts the oxide: a metal atom leaves with F ligands, and the rest of the reagent stays", "what_changes": "the surface", "here": "bare MgO(100)"}, {"series": "On the (100) face of a rock-salt oxide, NbF₅ converts the oxide: a metal atom leaves with F ligands, and the rest of the reagent stays", "what_changes": "the compound", "here": "MgO"}, {"series": "On bare MgO(100), a reagent converts the oxide: one Mg atom leaves with F ligands, and the rest of the reagent stays", "what_changes": "the reagent", "here": "NbF₅"}], "method": {"slab": "The slab was cut from the bulk crystal, with 3 planes, of which the lowest is held. Its back is bare and relaxed. For this record DFT relaxed all but the 32 held atoms of the slab's 96 (Mg₄₈O₄₈), in a periodic cell of 11.87 by 11.87 Å at 90° (1.41 nm²) that is 25 Å high.", "dft": "Plane-wave PAW DFT in our DFT code, with a cutoff of 570 eV (around which the plane waves fade out), the Γ point alone, Gaussian smearing of 0.02 eV and a dipole correction. Each gas is one molecule in a box, at the same cutoff. Structures were converged on r²SCAN+rVV10's own forces, to 0.03 eV/Å unless a doubt says otherwise, by our optimiser, in which a learned potential only chooses the next point. Each energy is then a single point with a search for lower electronic states, magnetic ones included. The values in HSE06-D3(BJ), rev-vdW-DF2, RPBE and ωB97M-V are such single points on r²SCAN+rVV10's structures, and not those methods' own minima or saddles. RPBE has no dispersion term, so can put a state that dispersion binds, as it does a large adsorbed molecule, far too high.", "search": "Each changed surface was searched with the potential PET-MAD-S 1.6, learned from r²SCAN without spin, with D3(BJ) added, in 432 relaxations from random starts, short hot dynamics, ligands placed anew and hops of anions. Only forms in which every ligand is whole and bonded to some metal atom or the new centre, and no other metal atom has moved by over 1.6 Å, were counted. Those counts include a deeper search, from new starts and with more moves of anions, for the surface with 1 Nb in place of its Mg atom, and 3 F adsorbed. Molecules' shapes and spins were searched with the learned potential OrbMol-v2. DFT relaxed the lowest one or few of each, and its own lowest is given. A lower form may exist."}, "known_errors": ["This sort of step hasn't been checked against measurements on surfaces.", "A search with twice the effort and another seed led DFT to a form of one of the changed surfaces over 0.1 eV lower in 11 of 46 repeated cases (by up to 1.33 eV). Those repeats were made without any deeper search. On halides, slabs with 1.5 to 2.1 times the atoms changed 12 cases' energies by 0.076 eV on average (2.1% of their mean size), and by at most 0.22. VASP, on the same structures and where it found the same total moments, changed 26 cases' energies by 0.035 eV on average (1.3% of their mean size), and by at most 0.18. A finer k-mesh changed 24 cases' energies by 0.007 eV on average (0.2% of their mean size), and by at most 0.08.", "With two or more ligands on the atom, one search alone can miss a far lower form. ", "Molecules and crystals passed our check of the changes between like cases, against measured or tabulated enthalpies, which include the vibrations that these energies lack. r²SCAN+rVV10's mean errors, with their shares of the enthalpies' mean size, were 0.17 eV (5%) for 19 sublimations of halides, 0.10 eV (9%) for 13 gaseous dimers and adducts, 0.31 eV (33%) for 9 gas reactions that each exchange two to four F for Cl (half of it from InF₃ alone) and 0.33 eV (35%) for 4 reactions that form gaseous acetylacetonates. In the first two groups its values mostly lie above the enthalpies. On r²SCAN+rVV10's structures the four shares were 4, 8, 50 and 52% in HSE06-D3(BJ); 11, 10, 39 and 46% in rev-vdW-DF2; 43, 42, 41 and 53% in RPBE; 4, 5, 35 and 24% in ωB97M-V.", "Energies are electronic ones, extrapolated to no smearing, with no zero-point, thermal or entropy terms and no spin–orbit coupling. They hold for this slab and coverage, and the slab's size wasn't varied for this case.", "These are differences between minima. No barrier was calculated, nor any decomposition of the ligands, and each gas is the one written molecule, though some would condense or form larger ones.", "A conversion counts from the free reagent and the bare surface, so it includes the binding of all that stays. The merely adsorbed reagent may lie far lower, so a negative value doesn't show that the oxide is etched."], "values": [{"quantity": "energy of the conversion", "definition": "[the starting surface] + NbF₅ → [the surface with 1 Nb in place of its Mg atom, and 3 F adsorbed] + MgF₂", "eV": {"r²SCAN+rVV10": 0.21, "HSE06-D3(BJ)": 0.09, "rev-vdW-DF2": 0.2, "RPBE": 0.75, "ωB97M-V": 0.14}, "agreement": "The 4 methods with dispersion agree on the sign, and span 0.12 eV, or 57% of r²SCAN+rVV10's value. RPBE, without dispersion, has the same sign as r²SCAN+rVV10."}], "states": {"about": "All of these are r²SCAN+rVV10's, unless a key names another method. An atom's number is its place in the cell, and a bonded neighbour is any atom within about 1.3 times the sum of the covalent radii. A slab's gap and edges are those of the whole thin slab at its k-points, surface states and underside included, so they aren't the material's own. Where a molecule has no bound empty level, its LUMO is a state of its box. The dipole is the whole cell's, and is positive where its positive end is on top. Numbers differ from state to state. Positions are those of the reacting atom, its ligands and their bonded neighbours, or of the atoms around a vacancy, with the vacuum along +z.", "each": [{"state": "the starting surface", "formula": "Mg₄₈O₄₈", "bonded_neighbours_Å": {"Mg74": "O58 2.08, O90 2.10, O89 2.10, O85 2.10, O86 2.10"}, "bonds_that_tie_it_to_the_surface_Å": {"Mg74": [2.08, 2.1, 2.1, 2.1, 2.1]}, "bader_charges_e": {"Mg74": 1.74}, "gap_eV": {"r²SCAN+rVV10": 4.09, "HSE06-D3(BJ)": 4.89}, "band_edges_from_the_vacuum_eV": {"r²SCAN+rVV10": {"highest_filled": -5.45, "lowest_empty": -1.36}, "HSE06-D3(BJ)": {"highest_filled": -6.1, "lowest_empty": -1.22}}, "dipole_e_Å": 0.0, "positions_Å": "O58 5.91 2.96 8.12; Mg74 5.91 2.96 10.20; O85 4.43 1.48 10.24; O86 4.43 4.44 10.24; O89 7.40 1.48 10.24; O90 7.40 4.44 10.24"}, {"state": "NbF₅", "formula": "NbF₅", "bonded_neighbours_Å": {"Nb1": "F4 1.84, F6 1.84, F5 1.84, F3 1.87, F2 1.87"}, "bader_charges_e": {"Nb1": 3.08, "F6": -0.6}}, {"state": "the surface with 1 Nb in place of its Mg atom, and 3 F adsorbed", "formula": "Mg₄₇NbO₄₈F₃", "other_starts_relaxed_by_dft_lie_higher_by_eV": [0.02, 0.39, 0.42], "bonded_neighbours_Å": {"Nb96": "F98 1.88, F99 2.22, O88 1.92, O84 1.92, O85 2.19, O89 2.19, O58 2.36"}, "bonds_that_tie_it_to_the_surface_Å": {"Nb96": [1.92, 1.92, 2.19, 2.19, 2.36]}, "ligands'_bonds_to_metal_atoms_Å": ["F: F97–Mg73 1.93, F97–Mg75 1.95", "F: F98–Nb96 1.88", "F: F99–Mg73 1.89, F99–Nb96 2.22"], "bader_charges_e": {"Nb96": 2.89, "F97": -0.91, "F98": -0.66, "F99": -0.83, "sum over the ligands": -2.4}, "gap_eV": {"r²SCAN+rVV10": 3.76, "HSE06-D3(BJ)": 4.89}, "band_edges_from_the_vacuum_eV": {"r²SCAN+rVV10": {"highest_filled": -6.35, "lowest_empty": -2.59}, "HSE06-D3(BJ)": {"highest_filled": -7.06, "lowest_empty": -2.17}}, "dipole_e_Å": -0.74, "positions_Å": "O58 5.91 2.93 8.24; Mg73 5.91 -0.71 11.24; Mg75 5.91 -3.14 10.41; O84 4.37 1.67 10.17; O85 4.50 4.34 10.21; O88 7.46 1.67 10.17; O89 7.33 4.35 10.21; Nb96 5.91 2.72 10.59; F97 5.91 -2.38 12.20; F98 5.92 3.48 12.32; F99 5.91 1.02 12.01"}, {"state": "MgF₂", "formula": "MgF₂", "bonded_neighbours_Å": {"Mg1": "F3 1.74, F2 1.74"}, "bader_charges_e": {"Mg1": 1.78, "F2": -0.89, "F3": -0.89}, "homo_lumo_gap_eV": {"r²SCAN+rVV10": 6.81, "HSE06-D3(BJ)": 7.77}, "positions_Å": "Mg1 8.01 8.00 8.00; F2 9.69 8.26 8.36; F3 6.32 7.74 7.64"}]}, "run_times": ["r²SCAN+rVV10 relaxation in our DFT code, with the learned potential PET-MAD choosing the steps, 5 runs (96 to 99 atoms): 31 to 61 s each on 16 vCPUs (AMD EPYC, Intel Xeon).", "r²SCAN+rVV10 single point in our DFT code, with a search for lower electronic states, 5 runs (96 to 99 atoms): 44 to 149 s each on 16 vCPUs (AMD EPYC, Intel Xeon).", "search for low forms with the learned potential PET-MAD and D3(BJ), 4 runs (97 to 99 atoms): 1,063 to 1,937 s each on 16 vCPUs (AMD EPYC).", "search for low forms with the learned potential PET-MAD and D3(BJ) (96 atoms): 1,757 s on 32 vCPUs (AMD EPYC).", "rev-vdW-DF2 single point in our DFT code, with a search for lower electronic states, 2 runs (96 to 99 atoms): 24 to 102 s each on 16 vCPUs (AMD EPYC, Intel Xeon).", "RPBE single point in our DFT code, with a search for lower electronic states, 2 runs (96 to 99 atoms): 19 to 63 s each on 16 vCPUs (AMD EPYC, Intel Xeon).", "HSE06-D3(BJ) single point in our DFT code, with a search for lower electronic states (96 atoms): 13 s on one H100.", "ωB97M-V single point in our DFT code, with a search for lower electronic states (96 atoms): 21 s on one H200.", "search for a molecule's low forms with the learned potential OrbMol-v2, 2 runs (3 to 6 atoms): 16 to 19 s each on 8 vCPUs (AMD EPYC).", "r²SCAN+rVV10 relaxation of a molecule in our DFT code, with the learned potential OrbMol-v2 choosing the steps, 2 runs (3 to 6 atoms): 16 to 17 s each on 16 vCPUs (AMD EPYC).", "r²SCAN+rVV10 single point of a molecule in our DFT code, with a search for lower electronic states, 2 runs (3 to 6 atoms): 31 to 39 s each on 8 vCPUs (AMD EPYC).", "rev-vdW-DF2 single point of a molecule in our DFT code, with a search for lower electronic states, 2 runs (3 to 6 atoms): 17 to 20 s each on 8 vCPUs (AMD EPYC).", "RPBE single point of a molecule in our DFT code, with a search for lower electronic states, 2 runs (3 to 6 atoms): 11 to 12 s each on 8 vCPUs (AMD EPYC).", "HSE06-D3(BJ) single point of a molecule in our DFT code, with a search for lower electronic states (6 atoms): 12 s on one H200.", "ωB97M-V single point of a molecule in our DFT code, with a search for lower electronic states (6 atoms): 12 s on one H200.", "HSE06-D3(BJ) single point in our DFT code, with a search for lower electronic states (99 atoms): 175 s on 16 vCPUs (AMD EPYC).", "ωB97M-V single point in our DFT code, with a search for lower electronic states (99 atoms): 887 s on 16 vCPUs (Intel Xeon).", "HSE06-D3(BJ) single point of a molecule in our DFT code, with a search for lower electronic states (3 atoms): 21 s on 8 vCPUs (AMD EPYC).", "ωB97M-V single point of a molecule in our DFT code, with a search for lower electronic states (3 atoms): 62 s on 8 vCPUs (AMD EPYC)."]}